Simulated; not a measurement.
{"formula": "Ir4AgB3", "space_group": "Pmmm", "property": "optical response and colour of a metal", "method": {"name": "r²SCAN", "program": "dft", "known_error": "In our tests on 21 metals, its reflectance near 633 nm missed the measured one by 4 percentage points in the median, but by 19 to 28 in copper, TiN and AuAl₂, and in an earlier test by 38 in VN."}, "notes": ["The spectrum is that of independent particles, without local fields or spin–orbit coupling. The free electrons' damping isn't calculated, but taken as 0.1 eV. The transitions between bands are smeared by 0.1 eV, and their lifetimes, which would smooth peaks and dips, are left out.", "A reflectance is a flat surface's at normal incidence, and the colour is that of its mirror reflection in daylight. They and ε are means over polarisations. The film is free-standing and has that mean ε, and the sunlight is AM1.5G. The sphere is far smaller than the wavelength, and a value for a range is a mean over photon energy. The dip is the lowest clear local minimum from 390 to 750 nm, and its place is only rough.", "The lowest plasmon is taken as the first energy at which ε₁ rises through zero with an ε₂ under 2, or under 5 if that zero is sharp."], "values": {"unscreened_plasma_energy_of_free_electrons_eV": 5.33, "least_unscreened_plasma_energy_over_polarisations_eV": 2.35, "polarisation_of_plasmon_and_onset": "along b", "lowest_plasmon_eV": null, "interband_onset_eV": null, "reflectance_percent": {"450 nm": 46, "550 nm": 43, "633 nm": 44, "650 nm": 45}, "permittivity_at_633_nm": {"ε1": 3.6, "ε2": 14}, "dip_in_reflectance": {"wavelength_nm": 530, "reflectance_percent": 43}, "interband_ε2": {"0.5 eV": 44, "0.75 eV": 32, "1 eV": 24, "1.25 eV": 21, "1.5 eV": 15, "2 eV": 13, "3 eV": 15, "5 eV": 9.4}, "colour_CIELAB": {"L*": 72, "a*": 1, "b*": -2, "C*": 2}, "sunlight_absorbed_by_an_opaque_piece_percent": 44, "daylight_through_a_10_nm_film_percent": 30, "width_of_hyperbolic_range_eV": 0.0, "absorption_of_a_small_sphere_in_water_um2_per_um3": {"400 to 700 nm": 13, "700 to 1350 nm": 7.1}, "mean_interband_ε2_from_800_to_2500_nm": 26}, "structure": {"cell": {"a": 2.805, "b": 2.831, "c": 24.072}, "sites": [["Ir", "2q", 0, 0, 0.3049], ["Ir", "2r", 0, 0.5, 0.4096], ["Ir", "2s", 0.5, 0, 0.1983], ["Ir", "2t", 0.5, 0.5, 0.091], ["Ag", "1a", 0, 0, 0], ["Ag", "1d", 0.5, 0, 0.5], ["B", "2q", 0, 0, 0.1251], ["B", "2r", 0, 0.5, 0.2399], ["B", "2s", 0.5, 0, 0.3732]], "relaxed_in": "r²SCAN", "starting_structure": "a calculated one, made by putting other elements into a structure from the Materials Project or the Crystallography Open Database and relaxing it with the learned potential PET-OMat"}, "ground_state": {"method": "r²SCAN", "program": "dft", "energy_above_hull_meV_per_atom": 30, "magnetic_order": "none"}, "notes_on_the_results": {"notes": ["The free electrons' plasma energy is 5.33 eV (5.9 along a, 6.7 along b and 2.3 along c). The plasmon is given for light polarised along b, where the crystal conducts best. That polarisation's ε₁ first rises through zero at 1.93 eV, but with an ε₂ of 11 that is too damped to count as a plasmon. That polarisation has no plasmon up to 24 eV.", "For light polarised along b, the ε₂ of the transitions between bands is already over 1 at 0.3 eV, the lowest energy that is looked at, so no onset is given.", "The absorption of a small sphere of it in water has no strong, clear peak between 0.5 and 5 eV, but rises to 50 μm² per μm³ by 5 eV. The sphere's plasmon needs ε₁ near −3.5 and a small ε₂.", "From 3.38 eV to 5.61 eV, ε₁ is negative for one polarisation and positive for another, and that is the widest of several such stretches. But to count as hyperbolic it has to be larger in size than ε₂ in both, and no such range is 0.05 eV wide. Within that stretch it comes nearest at 3.72 eV, where ε is 0.57 + 19i along a, −1.5 + 13i along b and 2.0 + 14i along c."]}, "run_times": {"this_property": ["r²SCAN single point with independent-particle optics (16 atoms, 338 k-points, 202 bands, k·p interpolation between the k-points): 5.9 min on 4 vCPUs (AMD EPYC)."]}}